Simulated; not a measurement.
{"formula": "VAlO3", "space_group": "C2/c", "property": "random alloy", "of": {"alloy": "(V1-xAlx)2O3", "x": 0.5}, "method": {"name": "r²SCAN+U (U = 1 eV on V) on a special quasirandom cell of 60 atoms, at 0 K and without the entropy of mixing; the gap is HSE06's without spin–orbit coupling, from that cell's highest filled level to its lowest empty one", "program": "The DFT code, and icet 4.0 for the arrangement", "known_error": "In our tests on seven magnetic oxides of Ti or V, HSE06's gap was 0.9 to 2.2 eV wider than the measured one."}, "notes": ["The gap is that of one small arrangement, whose outermost levels may lie on a few atoms, so it can differ in a larger cell.", "r²SCAN+U can choose the wrong magnetic order for an end member, or give one to a crystal that really has none.", "The distances are means over each shared site's 6 nearest atoms.", "The formation energy is relative to fcc Al, V's fitted energy and O₂'s fitted energy."], "structure": {"cell": {"a": 8.484, "b": 4.929, "c": 5.312, "beta": 122.62}, "sites": [[{"V": 0.5, "Al": 0.5}, "8f", 0.101, 0.2496, 0.0547], ["O", "4e", 0, 0.0589, 0.25], ["O", "8f", 0.1525, 0.4019, 0.7509]], "relaxed_in": "r²SCAN+U", "starting_structure": "one between the relaxed V2O3 and Al2O3, both begun in the structure of V2O3, which is a measured one from the Crystallography Open Database"}, "values": {"band_gap_eV": 2.56, "mixing_energy_meV_per_atom": 38.4, "interaction_parameter_eV_per_shared_site": 0.384, "formation_energy_eV_per_atom": -2.918, "net_spin_moment_μB_per_atom": 0.0, "mean_sizes_of_spin_moments_in_atomic_spheres_μB": {"V": 1.47}, "density_g_per_cm3": 4.47, "volume_Å3_per_atom": 9.35, "volume_above_vegards_law_percent": 0.6, "mean_nearest_neighbour_distances_Å": {"V–O": 2.02, "Al–O": 1.94}}, "ground_state": {"method": "r²SCAN+U", "program": "dft", "energy_above_hull_meV_per_atom": 38}, "notes_on_the_results": {"notes": ["The cell's spins were started in the antiferromagnetic order that was found for V2O3, with its ions' orbitals filled as in the end members. No other start was tried, so a lower state may exist, and a real alloy's spins may be disordered. The mixing energy is taken from each end member's own lowest state, which for Al2O3 has no moments.", "The search for the arrangement kept half of the Al atoms on the sites of each direction of spin, as a random alloy has them on average. The cell is partly ordered, since its pairs' correlations miss a random alloy's by up to 0.33, so its mixing energy may differ from a random alloy's.", "The structure is the supercell's average, in V2O3's symmetry, and the atoms lie up to 0.14 Å from its sites. A learned potential took the relaxation's first steps, and DFT finished it.", "Another structure of this formula, one from the Materials Project in space group R-3, lies 15 meV per atom below the crystal. That structure has a formation energy of −2.934 eV per atom and 9.3 Å³ per atom, and is listed with 10 atoms in its primitive cell. On its own mesh of k-points, that structure's gap is 1.4 eV in r²SCAN+U (a full calculation may find another magnetic order, and a gap that differs by about 1 eV)."]}, "run_times": {"this_property": ["r²SCAN+U single point, 13 runs: from 5 s (10 atoms, 320 k-points, light settings) to 16 s (10 atoms, 108 k-points, spin-polarised) on 4 vCPUs, summing to 2.4 min.", "r²SCAN+U single point, 13 runs (spin-polarised): from 6 s (20 atoms, 200 k-points, light settings) to 27 min (60 atoms, 72 k-points) on 16 vCPUs, summing to 29 min.", "r²SCAN+U search for the lowest filling of the orbitals, 3 runs (spin-polarised, light settings): from 11 s (20 atoms, 18 k-points) to 63 s (10 atoms, 3×3×3 k-mesh) on 4 vCPUs, summing to 97 s.", "r²SCAN+U relaxation (10 atoms, 432 k-points, spin-polarised, 5 steps): 16 s on 4 vCPUs (Intel Xeon 6975P-C).", "r²SCAN+U relaxation, 5 runs (spin-polarised): from 18 s (20 atoms, 90 k-points, 10 steps) to 5.3 min (60 atoms, 36 k-points, 3 steps) on 16 vCPUs, summing to 7.0 min.", "r²SCAN+U single point with band energies, 8 runs (spin-polarised): from 7 s (20 atoms, 200 k-points, bands at 8 k-points) to 11 min (60 atoms, 72 k-points, bands at 86 k-points) on 16 vCPUs, summing to 24 min.", "The learned potential PET-MAD, first guess at the structure, which DFT may not use (20 atoms): 20 s on 4 vCPUs (AMD EPYC).", "r²SCAN single point, 3 runs: from 12 s (10 atoms, 448 k-points) to 15 s (20 atoms, 60 k-points, spin-polarised) on 4 vCPUs (AMD EPYC), summing to 40 s.", "r²SCAN single point (20 atoms, 224 k-points): 9 s on 16 vCPUs (AMD EPYC).", "r²SCAN relaxation (20 atoms, 60 k-points, 5 steps): 6 s on 16 vCPUs (AMD EPYC).", "r²SCAN relaxation, 2 runs (20 atoms): 8 s (36 k-points, 2 steps) and 12 s (48 k-points, 7 steps) on 4 vCPUs (AMD EPYC).", "r²SCAN single point with band energies (10 atoms, 448 k-points, bands at 213 k-points): 6 s on 16 vCPUs (AMD EPYC).", "r²SCAN single point with band energies (10 atoms, 448 k-points, bands at 5 k-points): 11 s on 4 vCPUs (AMD EPYC).", "The learned potential PET-OMat, relaxations of the shaken end members, with the choice of their supercell (60 atoms): 31 s on 4 vCPUs (AMD EPYC).", "icet and the learned potential PET-OMat, search for a special quasirandom structure, and its relaxation to start DFT from, 2 runs (60 atoms): 24 to 36 s each on 4 vCPUs (AMD EPYC).", "r²SCAN+U relaxation, unconverged (60 atoms, 36 k-points, spin-polarised, 6 steps): 12 min on 16 vCPUs (Intel Xeon).", "HSE06 single point with band energies (60 atoms, 18 k-points, bands at 4 k-points, spin-polarised): 6.1 min on 32 vCPUs (Intel Xeon).", "Together these used 23 vCPU-hours.", "Its runs, timed or not, include those on its pure end members."]}}